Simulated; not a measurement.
{"formula": "C10H7ClO", "space_group": "Pna2_1", "property": "refractive index and optical absorption", "method": {"name": "r²SCAN+rVV10 by independent particles, moved to HSE06's gap, without excitons, local fields, phonons or spin–orbit coupling", "program": "dft", "known_error": "In our tests on three crystals of molecules or rare-gas atoms the refractive index was 6 to 9% too high, partly because their relaxed cells are denser than the measured ones."}, "notes": ["Local fields, which are strong in a molecule or a molecular ion, would lower the index most along its bonds, and can halve the birefringence, though they hardly changed a carbonate's.", "The onsets rest on HSE06's gap, which is too narrow in such crystals, and leave out excitons, which lower a real edge and so take back much of that error, or reverse it. In our two tests, that gap lay 0.3 and 0.4 eV above the measured edge of absorption.", "The remaining notes are on the crystal's structure and ground state.", "In a crystal of molecules, the gap in r²SCAN+rVV10 was typically 35 to 45% narrower than by G₀W₀ in our tests."], "structure": {"cell": {"a": 11.571, "b": 16.716, "c": 3.941}, "sites": [["C", "4a", 0.0522, 0.1524, 0], ["C", "4a", 0.0704, 0.6073, 0.1158], ["C", "4a", 0.0955, 0.2288, 0.0779], ["C", "4a", 0.1131, 0.0857, 0.0968], ["C", "4a", 0.1175, 0.531, 0.0549], ["C", "4a", 0.1289, 0.6751, 0.02], ["C", "4a", 0.1982, 0.237, 0.2475], ["C", "4a", 0.2184, 0.092, 0.2779], ["C", "4a", 0.2206, 0.5235, 0.8858], ["C", "4a", 0.2363, 0.6697, 0.8518], ["H", "4a", 0.029, 0.8537, 0.365], ["H", "4a", -0.013, 0.612, 0.2394], ["H", "4a", 0.0173, 0.0111, 0.8418], ["H", "4a", 0.0469, 0.2814, 0.0064], ["H", "4a", 0.0718, 0.4783, 0.1418], ["H", "4a", 0.0932, 0.7338, 0.0698], ["H", "4a", 0.2437, 0.965, 0.3331], ["O", "4a", 0.0743, 0.0098, 0.0293], ["Cl", "4a", 0.2522, 0.833, 0.8383]], "relaxed_in": "r²SCAN+rVV10", "starting_structure": "a measured one from the Crystallography Open Database"}, "values": {"refractive_index_at_long_wavelengths": 1.9, "electronic_permittivity": 3.63, "refractive_index_at_589_nm": 1.99, "refractive_index_at_589_nm_by_polarisation": {"along a": 2.07, "along b": 2.14, "along c": 1.75}, "birefringence_at_long_wavelengths": 0.339, "birefringence_at_589_nm": 0.398, "abbe_number": 12, "onset_of_direct_absorption_at_1_per_μm_eV": 3.38, "onset_above_band_gap_eV": 0.02, "onset_of_direct_absorption_at_10_per_μm_eV": 3.54, "direct_absorption_at_589_nm_per_μm": 0, "efficiency_of_an_ideal_solar_cell_0.5_μm_thick_by_direct_absorption_percent": 1.8}, "ground_state": {"method": "r²SCAN+rVV10", "program": "dft", "energy_above_hull_meV_per_atom": 195, "magnetic_order": "none"}, "notes_on_the_results": {"notes": ["Every transition is moved up by 0.67 eV, which makes the least direct gap 3.37 eV, as in HSE06. That is also its band gap.", "The transition across r²SCAN+rVV10's least direct gap, at Γ, is weak: its Kane energy 2|p|²/m is 0.29 eV, as a mean over polarisations (0.87 along a, 0.00 along b and 0.00 along c). The first transition at that point whose mean Kane energy is 1 eV or more lies 0.90 eV higher.", "The polarisations' onsets lie close together: their spread, from where one reaches 1 per μm to where all do, is 0.08 eV.", "Up to 10 eV, the mean ε₂, smoothed by 0.1 eV, has 5 peaks, of which the lowest in energy and the most prominent are 4.4 at 4.5 eV, 6.9 at 5.1 eV, 4.2 at 5.8 eV and 2.5 at 7.4 eV.", "The remaining notes are on the crystal's structure and ground state.", "Its volume ends 8% smaller than in the measured structure from which it began. The calculation leaves out thermal and zero-point expansion."]}, "run_times": {"this_property": ["HSE06 single point with band energies (76 atoms, 12 k-points, bands at 4 k-points): 78 s on 32 vCPUs (Intel Xeon).", "r²SCAN+rVV10 single point with independent-particle optics (76 atoms, 24 k-points, 304 bands, k·p interpolation between the k-points): 1.9 min on 16 vCPUs (Intel Xeon).", "r²SCAN+rVV10 single point with independent-particle optics (76 atoms, 24 k-points, 1 k-point for the optics, 106 empty bands): 50 s on 16 vCPUs (Intel Xeon).", "Together these used 86 vCPU-minutes."]}}